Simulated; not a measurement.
{"formula": "Ni2AlO2(BO3)", "space_group": "Pbam", "property": "magnetic ground state among collinear orders", "method": {"name": "r²SCAN+U (U = 2.4 eV on Ni)", "program": "dft", "known_error": "On oxides and halides with a U in our tests, it told rightly whether a magnet has a net moment or is an antiferromagnet in 158 of 184, missed measured ordered moments by 0.3 μB on average, and gave an order to 10 of 11 that really have none. Its competing phases and elements may have used any of our builds. Put on one zero, their energies agreed within 0.13 meV per atom in nine of ten, but about one magnetic run in fifty ended in another state."}, "notes": ["The moments are spins alone, and a site's is that within a sphere whose radius is about 0.4 of its atom's shortest bond.", "A label such as Ni1 counts that element's sites, in the structure's order.", "In our tests on oxides of divalent Mn or Ni, the gap in r²SCAN with a U was mostly too narrow, by up to 1.8 eV."], "caution": "Some of these results are doubtful; see the notes after them.", "structure": {"cell": {"a": 9.232, "b": 12.014, "c": 2.891}, "sites": [["Ni", "2a", 0, 0, 0], ["Ni", "2d", 0, 0.5, 0.5], ["Ni", "4g", 0.0041, 0.2799, 0], ["Al", "4h", 0.2384, 0.8857, 0.5], ["B", "4h", 0.2328, 0.139, 0.5], ["O", "4g", 0.1147, 0.8569, 0], ["O", "4g", 0.1278, 0.4215, 0], ["O", "4h", 0.1192, 0.6402, 0.5], ["O", "4h", 0.1573, 0.0394, 0.5], ["O", "4h", 0.1611, 0.2397, 0.5]], "relaxed_in": "r²SCAN+U (U = 2.4 eV on Ni)", "starting_structure": "a calculated one from the Materials Project"}, "values": {"magnetic_order": "antiferromagnetic", "kind_of_order_is_decided_in_this_method": true, "net_moment_μB_per_formula_unit": 0.0, "site_moments_μB": {"Ni1": [1.69, -1.69], "Ni2": [1.69, -1.69], "Ni3": [1.68, -1.68], "O1": [0.07, -0.07], "O2": [0.12, -0.12], "O3": [0.08, -0.08], "O4": [0.05, -0.05], "O5": [0.05, -0.05]}, "list_of_orders": [{"order": "the ground state's order (spins opposed in none of the Ni1–Ni1 pairs at 2.89 Å, none of the Ni2–Ni3 pairs at 3.01 Å, none of the Ni1–Ni3 pairs at 3.36 Å and all of the Ni3–Ni3 pairs at 4.67 Å)", "energy_meV_per_magnetic_atom": -6.0}, {"order": "spins opposed in none of the Ni1–Ni1 pairs at 2.89 Å, none of the Ni2–Ni3 pairs at 3.01 Å, half of the Ni1–Ni3 pairs at 3.36 Å and all of the Ni3–Ni3 pairs at 4.67 Å", "energy_meV_per_magnetic_atom": -4.2}, {"order": "spins opposed in none of the Ni1–Ni1 pairs at 2.89 Å, none of the Ni2–Ni3 pairs at 3.01 Å, all of the Ni1–Ni3 pairs at 3.36 Å and none of the Ni3–Ni3 pairs at 4.67 Å", "energy_meV_per_magnetic_atom": -3.3}, {"order": "spins opposed in all of the Ni1–Ni1 pairs at 2.89 Å, half of the Ni2–Ni3 pairs at 3.01 Å, none of the Ni1–Ni3 pairs at 3.36 Å and all of the Ni3–Ni3 pairs at 4.67 Å", "energy_meV_per_magnetic_atom": -0.5}, {"order": "parallel spins", "energy_meV_per_magnetic_atom": 0}]}, "ground_state": {"method": "r²SCAN+U", "program": "dft", "energy_above_hull_meV_per_atom": 0}, "notes_on_the_results": {"notes": ["By their coarse meshes of k-points, the list's energies can be several meV off.", "Spins are parallel out to 4.43 Å, and opposed in all of the Ni3–Ni3 pairs at 4.67 Å and in all of the Ni1–Ni2 pairs at 4.84 Å. The spins form alternating (100) layers, 4.6 Å apart.", "This is the lowest state found from 52 collinear starts. The list's distances and energies, per Ni, are from rougher runs with fewer k-points, on the structure relaxed from parallel spins. With the full k-points, and relaxed only where that promised a gain, this state lies 6.0 meV per Ni below parallel spins. Relaxing this order promised next to no gain, so its structure is the one to which the parallel start relaxed. The list leaves out further states, from −3.1 up."]}}